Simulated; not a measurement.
{"series": "Competing phases: rutile TiO₂ with n times 2 Bi for Ti and 1 O vacancy, in the lowest arrangement found, stress-free", "what_changes": "the share", "about": "These values are gathered from the members' own records, and the series may have further members that aren't given here. A pair of members is compared in the methods that have both. The methods disagree on it if two put it in opposite orders, each by more than any stated margin, and it's otherwise too close to tell if one is within that margin. Signs are counted likewise. A percentage is null where the mean size is within the margin. Agreement between methods doesn't show that they're right.", "quantities": [{"quantity": "the anatase phase's energy over the rutile one's, in meV per formula unit", "methods_and_checks": [{"for": ["n = 0"], "about": "DFT in VASP at 0 K, in small ordered cells, from structures that the learned potential PET-MAD proposed. Each functional has its own relaxations, but for HSE06, which is on the r²SCAN+rVV10 structures. Of the checks against measurements that bear on such cells, r²SCAN+rVV10 passed none and missed 1, as the members' records say. Every method here puts undoped anatase, brookite and α-PbO₂-type TiO₂ below rutile, though all three are measured to lie above it."}, {"for": ["n = 1 in 16 formula units, Ti₁₄Bi₂O₃₁", "n = 1 in 12 formula units, Ti₁₀Bi₂O₂₃", "n = 1 in 8 formula units, Ti₆Bi₂O₁₅"], "about": "DFT in VASP at 0 K, in small ordered cells, from structures that the learned potential PET-MAD proposed. Each functional has its own relaxations, but for HSE06, which is on the r²SCAN+rVV10 structures. Of the checks against measurements that bear on such cells, r²SCAN+rVV10 passed none and missed 1, as the members' records say. A doped cell is one arrangement in one shape of cell, either of which can decide the sign of a change. Every method here puts undoped anatase, brookite and α-PbO₂-type TiO₂ below rutile, though all three are measured to lie above it."}], "members": [{"member": "n = 0", "r²SCAN+rVV10": -4.3, "PBEsol": -62.8, "LDA": -34.6, "HSE06": -91.3}, {"member": "n = 1 in 16 formula units, Ti₁₄Bi₂O₃₁", "note": "The anatase cell is partly rebuilt, since its framework has 1 bond that the ideal phase lacks.", "r²SCAN+rVV10": -1.6, "PBEsol": -60.1, "LDA": -28.1, "HSE06": -96.4}, {"member": "n = 1 in 12 formula units, Ti₁₀Bi₂O₂₃", "note": "The rutile cell is partly rebuilt, since its framework has 2 bonds that the ideal phase lacks. The anatase cell is partly rebuilt, since its framework has 2 bonds that the ideal phase lacks.", "r²SCAN+rVV10": -51.5, "PBEsol": -93.5, "LDA": -70.7, "HSE06": -122.9}, {"member": "n = 1 in 8 formula units, Ti₆Bi₂O₁₅", "note": "As the cell repeats, its added Bi atoms form endless rows of sites under 4.7 Å apart. From some starts the learned potential relaxed the anatase cell into another structure, which it put about 68 meV per formula unit lower, so that cell is probably only metastable.", "r²SCAN+rVV10": -90.7, "PBEsol": -115.0, "LDA": -106.0, "HSE06": -159.0}], "agreement": {"margin": 1.5, "all methods": {"on_each_member's_sign": {"agree": 4, "disagree": 0}, "on_each_pair's_order": {"agree": 5, "disagree": 1}}, "PBEsol against r²SCAN+rVV10": {"on_each_member's_sign": {"agree": 4, "disagree": 0}, "on_each_pair's_order": {"agree": 6, "disagree": 0}, "mean_difference": -45.8, "mean_absolute_difference_as_percent_of_the_mean_size": 123.8, "mean_absolute_difference_in_changes_between_members_as_percent_of_their_mean_size": 37.9}, "LDA against r²SCAN+rVV10": {"on_each_member's_sign": {"agree": 4, "disagree": 0}, "on_each_pair's_order": {"agree": 6, "disagree": 0}, "mean_difference": -22.8, "mean_absolute_difference_as_percent_of_the_mean_size": 61.6, "mean_absolute_difference_in_changes_between_members_as_percent_of_their_mean_size": 16.6}, "HSE06 against r²SCAN+rVV10": {"on_each_member's_sign": {"agree": 4, "disagree": 0}, "on_each_pair's_order": {"agree": 5, "disagree": 1}, "mean_difference": -80.4, "mean_absolute_difference_as_percent_of_the_mean_size": 217.1, "mean_absolute_difference_in_changes_between_members_as_percent_of_their_mean_size": 30.2}}}, {"quantity": "the brookite phase's energy over the rutile one's, in meV per formula unit", "methods_and_checks": [{"for": ["n = 0"], "about": "DFT in VASP at 0 K, in small ordered cells, from structures that the learned potential PET-MAD proposed. Each functional has its own relaxations, but for HSE06, which is on the r²SCAN+rVV10 structures. Of the checks against measurements that bear on such cells, r²SCAN+rVV10 passed none and missed 1, as the members' records say. Every method here puts undoped anatase, brookite and α-PbO₂-type TiO₂ below rutile, though all three are measured to lie above it."}, {"for": ["n = 1 in 16 formula units, Ti₁₄Bi₂O₃₁", "n = 1 in 8 formula units, Ti₆Bi₂O₁₅"], "about": "DFT in VASP at 0 K, in small ordered cells, from structures that the learned potential PET-MAD proposed. Each functional has its own relaxations, but for HSE06, which is on the r²SCAN+rVV10 structures. Of the checks against measurements that bear on such cells, r²SCAN+rVV10 passed none and missed 1, as the members' records say. A doped cell is one arrangement in one shape of cell, either of which can decide the sign of a change. Every method here puts undoped anatase, brookite and α-PbO₂-type TiO₂ below rutile, though all three are measured to lie above it."}], "members": [{"member": "n = 0", "r²SCAN+rVV10": -15.7, "PBEsol": -41.3, "LDA": -31.4, "HSE06": -40.8}, {"member": "n = 1 in 16 formula units, Ti₁₄Bi₂O₃₁", "r²SCAN+rVV10": -48.3, "PBEsol": -65.1, "LDA": -58.7, "HSE06": -76.3}, {"member": "n = 1 in 8 formula units, Ti₆Bi₂O₁₅", "note": "As the cell repeats, its added Bi atoms form endless rows of sites under 4.7 Å apart. The brookite cell ends in another form in PBEsol than in r²SCAN+rVV10 and the LDA, so their values are for different structures, in which some distances differ by about 1.4 Å or more, even at one volume. The brookite cell is partly rebuilt, since in r²SCAN+rVV10 and the LDA its framework has 3 bonds that the ideal phase lacks. The brookite cell is partly rebuilt, since in PBEsol its framework has 5 bonds that the ideal phase lacks. HSE06's energy for the brookite cell isn't for the form that r²SCAN+rVV10 kept, but for another of that functional's relaxed forms, which HSE06 puts 5 meV per formula unit lower. ", "r²SCAN+rVV10": -114.5, "PBEsol": -92.0, "LDA": -124.1, "HSE06": -84.3}], "agreement": {"margin": 1.5, "all methods": {"on_each_member's_sign": {"agree": 3, "disagree": 0}, "on_each_pair's_order": {"agree": 3, "disagree": 0}}, "PBEsol against r²SCAN+rVV10": {"on_each_member's_sign": {"agree": 3, "disagree": 0}, "on_each_pair's_order": {"agree": 3, "disagree": 0}, "mean_difference": -6.63, "mean_absolute_difference_as_percent_of_the_mean_size": 36.4, "mean_absolute_difference_in_changes_between_members_as_percent_of_their_mean_size": 48.7}, "LDA against r²SCAN+rVV10": {"on_each_member's_sign": {"agree": 3, "disagree": 0}, "on_each_pair's_order": {"agree": 3, "disagree": 0}, "mean_difference": -11.9, "mean_absolute_difference_as_percent_of_the_mean_size": 20.0, "mean_absolute_difference_in_changes_between_members_as_percent_of_their_mean_size": 6.2}, "HSE06 against r²SCAN+rVV10": {"on_each_member's_sign": {"agree": 3, "disagree": 0}, "on_each_pair's_order": {"agree": 3, "disagree": 0}, "mean_difference": -7.63, "mean_absolute_difference_as_percent_of_the_mean_size": 46.7, "mean_absolute_difference_in_changes_between_members_as_percent_of_their_mean_size": 58.9}}}, {"quantity": "the α-PbO₂-type phase's energy over the rutile one's, in meV per formula unit", "methods_and_checks": [{"for": ["n = 0"], "about": "DFT in VASP at 0 K, in small ordered cells, from structures that the learned potential PET-MAD proposed. Each functional has its own relaxations, but for HSE06, which is on the r²SCAN+rVV10 structures. Of the checks against measurements that bear on such cells, r²SCAN+rVV10 passed none and missed 1, as the members' records say. Every method here puts undoped anatase, brookite and α-PbO₂-type TiO₂ below rutile, though all three are measured to lie above it."}, {"for": ["n = 1 in 16 formula units, Ti₁₄Bi₂O₃₁", "n = 1 in 12 formula units, Ti₁₀Bi₂O₂₃", "n = 1 in 8 formula units, Ti₆Bi₂O₁₅"], "about": "DFT in VASP at 0 K, in small ordered cells, from structures that the learned potential PET-MAD proposed. Each functional has its own relaxations, but for HSE06, which is on the r²SCAN+rVV10 structures. Of the checks against measurements that bear on such cells, r²SCAN+rVV10 passed none and missed 1, as the members' records say. A doped cell is one arrangement in one shape of cell, either of which can decide the sign of a change. Every method here puts undoped anatase, brookite and α-PbO₂-type TiO₂ below rutile, though all three are measured to lie above it."}], "members": [{"member": "n = 0", "r²SCAN+rVV10": -26.6, "PBEsol": -22.4, "LDA": -28.5, "HSE06": -6.2}, {"member": "n = 1 in 16 formula units, Ti₁₄Bi₂O₃₁", "note": "The α-PbO₂-type cell is partly rebuilt, since its framework has 1 bond that the ideal phase lacks.", "r²SCAN+rVV10": -83.7, "PBEsol": -72.7, "LDA": -80.6, "HSE06": -67.7}, {"member": "n = 1 in 12 formula units, Ti₁₀Bi₂O₂₃", "note": "The rutile cell is partly rebuilt, since its framework has 2 bonds that the ideal phase lacks. The α-PbO₂-type cell is partly rebuilt, since its framework has 7 bonds that the ideal phase lacks.", "r²SCAN+rVV10": -119.2, "PBEsol": -98.4, "LDA": -119.7, "HSE06": -81.7}, {"member": "n = 1 in 8 formula units, Ti₆Bi₂O₁₅", "note": "As the cell repeats, its added Bi atoms form endless rows of sites under 4.7 Å apart. The α-PbO₂-type cell ends in another form in the LDA than in r²SCAN+rVV10 and PBEsol, so their values are for different structures, in which some distances differ by about 0.6 Å or more, even at one volume. From some starts the learned potential relaxed the α-PbO₂-type cell into another structure, which it put about 36 meV per formula unit lower, so that cell is probably only metastable. The α-PbO₂-type cell is partly rebuilt, since in r²SCAN+rVV10 and PBEsol its framework has 3 bonds that the ideal phase lacks. The α-PbO₂-type cell is partly rebuilt, since in the LDA its framework has 4 bonds that the ideal phase lacks.", "r²SCAN+rVV10": -117.0, "PBEsol": -100.8, "LDA": -126.1, "HSE06": -88.4}], "agreement": {"margin": 1.5, "all methods": {"on_each_member's_sign": {"agree": 4, "disagree": 0}, "on_each_pair's_order": {"agree": 5, "disagree": 1}}, "PBEsol against r²SCAN+rVV10": {"on_each_member's_sign": {"agree": 4, "disagree": 0}, "on_each_pair's_order": {"agree": 5, "disagree": 1}, "mean_difference": 13.1, "mean_absolute_difference_as_percent_of_the_mean_size": 15.1, "mean_absolute_difference_in_changes_between_members_as_percent_of_their_mean_size": 17.7}, "LDA against r²SCAN+rVV10": {"on_each_member's_sign": {"agree": 4, "disagree": 0}, "on_each_pair's_order": {"agree": 5, "disagree": 1}, "mean_difference": -2.1, "mean_absolute_difference_as_percent_of_the_mean_size": 4.2, "mean_absolute_difference_in_changes_between_members_as_percent_of_their_mean_size": 12.2}, "HSE06 against r²SCAN+rVV10": {"on_each_member's_sign": {"agree": 4, "disagree": 0}, "on_each_pair's_order": {"agree": 5, "disagree": 1}, "mean_difference": 25.6, "mean_absolute_difference_as_percent_of_the_mean_size": 29.6, "mean_absolute_difference_in_changes_between_members_as_percent_of_their_mean_size": 23.4}}}]}